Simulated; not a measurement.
{"film": "amorphous InGaZnO₄ (cooled at 3 K/ps)", "defect": "a doubly ionised oxygen vacancy", "series": "Oxygen vacancies in whole cells of amorphous In–Ga–Zn oxides, from film to film", "method": "Plane-wave PAW DFT in our DFT code, at the one k-point (¼, ¼, ¼) and at the film's own fixed lattice. r²SCAN found the structures, with the middle of a smooth cutoff at 330 eV in the searches and then at 540 eV. HSE06, DD-PBE0 and HISS are single points at those structures, at 510 eV. DD-PBE0 has 1/ε∞ = 0.275 of exact exchange, by the film's calculated ε∞, and HISS is a double range-separated hybrid. An even number of electrons was relaxed without spin, and then tested for a lower magnetic state in r²SCAN, but not in the hybrids. \"HSE06, relaxed\" has each structure converged again in HSE06. The search alone was at the k-point (½, ½, ½). A site is named by the metals about its O in the perfect film. A vacancy's site is the O's place that is left over when all O are matched to those by the least movement. The vacancy was relaxed at every O, and again with each near O halfway into it. Further starts came from a learned potential, which relaxed nine hard shakes at every O, and annealed the 16 lowest sites for 16 ps at up to 900 K. The neutral vacancy was relaxed at every O and about the lowest ionised forms, with metals drawn together, but had no anneal of its own, which may raise the level. A neutral form counts only if it keeps its electrons, though one that gives them to the conduction band may lie lower. A minimum or a hop wasn't kept if its atoms that move over 0.5 Å (16 or more, for a neutral form) form a chain across the cell, and so join their own images. A glass can relax for good when it's disturbed. So at low or limiting minima the defect was undone and the film relaxed, and any gain of over 0.05 eV was added back there, and at each minimum that is nearer to that film than to the first. That test can miss a gain, so a low site may still owe some of its depth to one. It can also find a gain that a form hadn't taken, which puts that form too high. A vacancy's O was put back in its own place and in other holes, 24 of them for the lowest sites. A minimum's chain across the cell was counted from the first film. But once the search had ended, up to two refused minima of charge +2 were tested further, if they lay over 0.05 eV under the lowest and had no chain as counted from a film that had relaxed for good. Each was kept if it stayed that low after more tests for a gain, and also after allowing for its change against plain vacancies in a cell four times as large. A gain that those tests found was also added back at any kept minimum that is nearer to its film than to every earlier one. The table's energies are r²SCAN single points at 540 eV on the search's structures. An O's lowest minimum may also be one that the search for hops came upon, and the low sites were searched hardest. The cell's lowest were relaxed again at 540 eV. A linear fit of ours, of the hybrids' energies to interatomic distances, then picked any further minima of charge +2 that a hybrid might put under the lowest, and up to three of those were converged too. One was passed over if it lay in another relaxed film, or if its own or a neighbour's undoing showed a gain in r²SCAN, or by that fit one of over half its depth in a hybrid. No value is the fit's. A formation energy has the Fermi level at the same method's conduction edge, with the atoms at rest, counts O from ½O₂ and H from ½H₂, and has Kumagai and Oba's correction for a charge's images, as the mean over the cell's converged structures at that charge. The level is the Fermi level at which the lowest forms that were found at the two charges tie, wherever they lie in the cell. It's counted from that edge, so one in the gap is negative. Lengths, charges and harmonic wavenumbers are r²SCAN's. In, Ga and Zn count as bonded to O within 2.65, 2.35 and 2.5 Å, and to H within 2.45, 2.2 and 2.25. A bond to O is broken or made if it passes that by 0.15 Å on both sides.", "film's_making": "The film is modelled by 8 cubic, periodic and stoichiometric cells of 168 atoms, with no surface and no hydrogen of their own. A learned potential cooled each from a melt, at 3 K/ps from 1,900 to 700 K, at no pressure. r²SCAN relaxed the cells to zero pressure, though a cube keeps a shear stress of about 1 GPa, and aged them: it put a vacancy (neutral, and +2) or a proton at each O, or a hydride beside each metal atom, relaxed, undid that and relaxed again, and kept any form that was over 0.04 eV lower with no O–O or metal–metal bond. A wider search can still find lower ones. A sputtered or ALD film isn't made so, and its structure may differ.", "known_errors": "In six cells of different compositions, r²SCAN's search for the ionised vacancy went on with more starts at every O, about 65% more hops and a longer anneal at 1,000 K, which lowered the lowest site in two, by 0.05 and 0.15 eV (2 and 10% of the long-range barrier). None of those cells was of lowered density. A minimum that is nearer to several relaxed films than to the first takes the greatest of their gains, which may be too much. At the search's own sites every method takes r²SCAN's gain, which the lowest has in about a third of the cells. Some of a site's depth in a hybrid may be a gain of the film's that r²SCAN lacks. The remaining tests were of defects at single sites in such films. Forms in five compositions were relaxed again in cells eight times as large, in r²SCAN at the lower cutoff and with no new search. Some bare vacancies then gave their electrons to the band, and fell by 0.4 to 1.5 eV (30% of r²SCAN's gap or more), so the small cell can hold forms that a film wouldn't. They were all three neutral ones whose filled level lay within 0.3 eV of the conduction edge, three of 13 from there to 0.7, and seven of nine at +1 within 0.6, but none of 13 deeper forms. With electrons kept at the defect, 39 levels moved by 0.05 eV (root mean square; 4% of that gap), and 81 formation energies by 0.06, but 20 others, in which more than five atoms move over 0.5 Å, by 0.18 (15%). At the same structures, 16 r²SCAN levels differed in VASP by 0.04 eV, and 40 formation energies by 0.07 (root mean squares; 3 and 5% of the gap). From each method's conduction edge, 29 levels lay on average 0.57 eV higher in r²SCAN than in the RPA with G₀W₀'s edge, and 0.40 higher in HSE06 (19 and 14% of G₀W₀'s gap). DD-PBE0's and HISS's differed from the RPA's by 2 and 5% of it (root mean squares), though their gaps are 17% wider.", "lab_check": "We found no measured thermodynamic level or formation energy of this defect in an amorphous film, so those and their trends with composition are unchecked. In crystalline ZnO, each method makes the vacancy deep, with no stable +1 charge, as is observed. Its filled level's depth there was 32% (1.0 eV) less than its absorption peak's energy in HSE06, which misses our bar of 0.8 eV, and 9 to 11% less in DD-PBE0 and HISS. With no bar set, 53 neutral vacancies' filled levels in amorphous InGaZnO₄ were compared with the mean optical depths of states in two sorts of transistor, which were put down to vacancies only by comparison with DFT. On average HSE06's were 17 and 31% too shallow, DD-PBE0's 36 and 13% too deep, and HISS's within 15%. HSE06's gap of amorphous InGaZnO₄ is 21% under measured ones, and DD-PBE0's and HISS's are 8 to 9% over.", "cell": {"name": "cell 2", "atoms": "In24 Ga24 Zn24 O96", "side_Å": 12.95, "film's_density_g/cm³": 5.88, "defects_per_cm³": "5e+20"}, "table_in_r²SCAN": {"columns": "the O that was taken out and its metals; after a plain relaxation, the O whose place is vacant, the furthest move of an atom in Å and the energy; and the energy of the lowest minimum that was found with the first O's place vacant. Energies are in eV, over the table's lowest.", "rows": ["72 GaZn3 72 1.3 2.07 0.73", "73 InGaZn 73 1.4 2.13 2.00", "74 In2Ga 74 1.3 0.37 0.08", "75 In2Ga 75 1.2 1.76 1.76", "76 InGa2Zn 77 2.3 0.30 0.33", "77 In3Ga 77 0.9 0.07 0.00", "78 In3Ga 138 1.8 1.33 1.82", "79 Ga2Zn 79 2.0 1.32 0.70", "80 Ga2Zn 80 0.6 2.02 1.54", "81 InGaZn 81 0.9 2.11 2.03", "82 In2GaZn 82 1.5 1.54 1.54", "83 In2Zn2 83 0.6 1.38 1.38", "84 In2GaZn 84 1.4 0.45 0.05", "85 InGaZn 85 1.2 1.29 0.76", "86 In2Ga 86 1.1 1.97 1.54", "87 In3Ga 87 1.0 2.20 2.20", "88 In2GaZn 88 0.8 1.82 1.45", "89 InGaZn 89 1.1 1.41 1.40", "90 Ga2Zn 76 2.0 0.33 1.39", "91 Ga2Zn2 91 1.4 1.95 1.95", "92 In2Zn 92 1.4 1.04 1.04", "93 InGa2 93 1.0 2.68 2.68", "94 GaZn2 94 0.9 3.00 2.46", "95 GaZn2 95 0.7 1.87 1.87", "96 In3Ga 96 0.9 2.07 1.98", "97 In2Zn 97 0.8 2.28 2.28", "98 In2Ga 98 1.5 2.01 2.01", "99 Ga3 99 1.3 3.18 3.18", "100 InGa2 100 1.1 2.27 2.15", "101 In3Ga 101 0.8 2.17 2.17", "102 In2Zn2 102 0.9 0.91 0.55", "103 InGaZn2 103 1.3 2.68 2.68", "104 In2Ga 104 0.9 1.34 1.34", "105 In3 105 0.8 1.52 1.44", "106 InGaZn2 84 1.6 0.40 0.41", "107 In3 107 0.5 1.37 1.37", "108 Ga3 108 1.3 3.40 3.40", "109 In3Zn 137 2.5 0.26 2.28", "110 GaZn3 110 0.9 2.66 2.49", "111 InGa2 111 0.5 1.95 0.62", "112 In2Ga 112 0.7 1.90 1.57", "113 InGaZn2 113 0.6 2.96 2.96", "114 In2Ga 114 1.1 0.73 0.32", "115 InGaZn2 115 1.0 1.90 1.90", "116 In2Zn2 116 0.7 3.45 2.97", "117 InGaZn2 137 1.7 0.26 0.12", "118 GaZn3 118 0.9 1.60 1.60", "119 In2Ga 119 0.6 0.96 0.75", "120 InGaZn2 120 0.7 2.77 2.57", "121 InGaZn 137 3.1 0.26 2.61", "122 GaZn2 122 0.9 1.86 1.52", "123 InGaZn 123 0.8 2.68 2.32", "124 InGa2Zn 124 1.6 2.70 2.70", "125 In2GaZn 125 0.8 2.08 2.08", "126 In2Ga 126 0.9 2.39 2.39", "127 InGaZn 127 1.2 0.57 0.50", "128 In2GaZn 127 2.3 0.57 2.12", "129 InGa2 129 1.3 2.46 2.16", "130 In2GaZn 130 1.1 0.38 0.38", "131 In2Ga 131 1.3 1.33 0.96", "132 In3Zn 132 1.4 3.18 3.18", "133 In3Zn 133 1.0 1.58 1.58", "134 InGa2Zn 134 0.9 1.45 1.45", "135 In2Zn 135 0.6 1.48 1.20", "136 InGaZn 136 1.2 1.19 0.18", "137 InGaZn2 137 1.0 0.26 0.19", "138 InGa2 138 1.2 1.19 0.82", "139 InGaZn 139 1.8 0.66 0.54", "140 In3Zn 140 1.3 1.53 1.53", "141 In2Ga 141 0.8 1.22 0.92", "142 InGaZn 142 1.3 2.15 2.15", "143 InGa2 143 0.7 1.27 1.04", "144 GaZn2 144 0.9 1.95 1.95", "145 InGa2 145 1.2 2.14 1.48", "146 InGaZn2 146 1.1 2.08 2.08", "147 InGaZn 147 0.7 2.74 1.93", "148 In2Ga 148 1.5 0.96 0.94", "149 InZn3 149 1.4 1.25 1.25", "150 In3 150 1.0 0.99 0.59", "151 InGa2 151 0.9 2.13 1.85", "152 Ga2Zn2 152 1.0 1.95 1.95", "153 In2GaZn 153 1.0 2.35 1.98", "154 InGa2 154 0.7 3.62 3.62", "155 In2Zn2 114 1.9 0.64 none", "156 InGaZn 156 1.2 1.41 1.41", "157 Ga2Zn 157 0.8 0.91 0.81", "158 InGaZn2 135 2.5 1.48 none", "159 InGaZn2 159 0.6 3.13 3.13", "160 InGaZn 160 1.1 1.11 0.61", "161 GaZn2 161 1.2 2.30 2.23", "162 In2Zn2 162 0.6 2.25 2.25", "163 GaZn2 163 0.5 2.38 2.38", "164 InZn3 164 0.7 1.92 1.88", "165 InZn2 165 1.2 1.02 1.02", "166 In2Zn2 166 1.4 1.16 0.62", "167 InGaZn 167 0.7 2.54 2.54"], "after_a_plain_relaxation": {"mean_eV": 1.69, "standard_deviation_eV": 0.84, "mean_by_metals_eV": {"Ga2Zn": "1.15 at 4 sites", "In3": "1.29 at 3 sites", "In2GaZn": "1.31 at 7 sites", "In2Ga": "1.41 at 12 sites", "InGa2Zn": "1.48 at 3 sites", "In3Ga": "1.57 at 5 sites", "InGaZn": "1.59 at 14 sites", "In2Zn": "1.60 at 3 sites", "In2Zn2": "1.63 at 6 sites", "In3Zn": "1.64 at 4 sites", "InGaZn2": "1.79 at 10 sites", "GaZn3": "2.11 at 3 sites", "InGa2": "2.19 at 9 sites", "GaZn2": "2.23 at 6 sites"}}}, "cell's_gap_eV": {"r²SCAN": 1.56, "HSE06": 2.73, "DD-PBE0": 3.67, "HISS": 3.66, "HSE06, relaxed": 2.78}, "lowest_at_charge_+2": [{"site": "O 77 (In3Ga)", "its_metals_in_the_perfect_film_(and_how_many_O_each_has)": "Ga at 1.97 Å (4 O), In at 2.16 Å (4 O), In at 2.21 Å (7 O), In at 2.31 Å (6 O)", "film's_change": {"furthest_move": "O by 1.14 Å", "move_over_0.5_Å": "3 O, 2 Ga and 1 In", "bonds_broken": "1 Ga–O", "bonds_made": "3 In–O and 3 Ga–O"}, "atoms_within_3.5_Å_xyz": "O -0.33 -2.05 0.49; In -1.82 -0.67 1.19; O -2.15 0.78 -0.38; In 1.01 1.75 1.27; Ga -1.23 2.12 -1.13; O -0.95 1.37 2.13; In 0.78 -2.29 -1.23; O 1.28 -0.73 -2.53; O 1.90 0.14 2.24; O -0.25 1.51 -2.56; O 0.10 2.98 -0.15; O 2.74 1.35 -0.06; Zn 2.50 0.68 -1.91; Zn 3.19 -0.44 0.96; O 2.82 -1.84 -0.33; O -0.46 -1.30 3.21", "formation_energy_eV": {"r²SCAN": 2.11, "HSE06": 2.29, "DD-PBE0": 3.11, "HISS": 3.24, "HSE06, relaxed": 2.35}}, {"site": "O 77 (In3Ga)", "its_metals_in_the_perfect_film_(and_how_many_O_each_has)": "Ga at 1.97 Å (4 O), In at 2.16 Å (4 O), In at 2.21 Å (7 O), In at 2.31 Å (6 O)", "film's_change": {"furthest_move": "Zn by 1.23 Å", "move_over_0.5_Å": "2 Zn, 6 O, 2 Ga and 1 In", "bonds_broken": "1 Ga–O and 3 Zn–O", "bonds_made": "3 In–O, 3 Ga–O and 2 Zn–O"}, "atoms_within_3.5_Å_xyz": "O -0.35 -2.00 0.50; In -1.81 -0.60 1.17; O -2.13 0.85 -0.41; In 0.99 1.79 1.27; In 0.70 -2.26 -1.25; O -0.94 1.42 2.16; Ga -1.19 2.20 -1.15; O 2.60 1.37 -0.10; O 1.20 -0.76 -2.59; O 1.93 0.20 2.26; O -0.20 1.56 -2.57; O 0.11 3.08 -0.12; Zn 2.49 0.54 -1.91; O 2.77 -1.76 -0.38; Zn 3.18 -0.38 0.93; O -0.50 -1.20 3.18", "formation_energy_eV": {"r²SCAN": 2.12, "HSE06": 2.31, "DD-PBE0": 3.14, "HISS": 3.27, "HSE06, relaxed": 2.37}}, {"site": "O 84 (In2GaZn)", "its_metals_in_the_perfect_film_(and_how_many_O_each_has)": "Zn at 1.89 Å (4 O), Ga at 1.98 Å (5 O), In at 2.25 Å (6 O), In at 2.43 Å (7 O)", "film's_change": {"furthest_move": "Zn by 3.63 Å", "move_over_0.5_Å": "2 Zn, 5 O, 1 Ga and 1 In", "bonds_broken": "3 In–O, 2 Ga–O and 6 Zn–O", "bonds_made": "4 In–O, 2 Ga–O and 5 Zn–O"}, "atoms_within_3.5_Å_xyz": "O -0.60 1.99 0.19; Ga -1.68 0.82 1.20; In 1.15 1.92 -1.06; O -1.29 -0.72 2.10; In 2.46 -0.75 0.20; O 2.03 0.07 -1.68; O 2.23 1.36 0.87; O 1.80 -1.57 1.94; Zn -0.07 -2.24 2.18; O -3.13 0.27 0.17; O 1.65 -2.60 -0.88", "formation_energy_eV": {"r²SCAN": 2.16, "HSE06": 2.28, "DD-PBE0": 3.08, "HISS": 3.14, "HSE06, relaxed": 2.33}}, {"site": "O 74 (In2Ga)", "its_metals_in_the_perfect_film_(and_how_many_O_each_has)": "Ga at 1.82 Å (4 O), In at 2.10 Å (5 O), In at 2.21 Å (6 O)", "film's_change": {"furthest_move": "O by 1.49 Å", "move_over_0.5_Å": "9 O, 5 Zn, 2 Ga and 1 In", "bonds_broken": "1 In–O, 3 Ga–O and 6 Zn–O", "bonds_made": "2 In–O, 6 Ga–O and 4 Zn–O"}, "atoms_within_3.5_Å_xyz": "In -2.12 1.09 -0.17; O -1.14 0.93 -1.97; O 0.74 -0.97 2.53; Ga 1.99 0.25 2.01; O -0.89 2.70 0.54; In -1.20 -2.58 -0.55; O -2.67 -0.92 -0.86; O -0.45 -1.89 -2.31; O -2.37 0.66 1.80; Ga 0.92 2.97 0.31; O 1.75 2.04 1.63; O 3.01 -0.63 0.78; O 0.96 -3.03 0.20; O 1.54 2.43 -1.36; Ga 0.21 1.95 -2.61; O -1.72 -2.71 1.39", "formation_energy_eV": {"r²SCAN": 2.2}, "notes": ["Here or in a minimum beside it the film itself has relaxed for good, for which 0.51 eV, from the search, was added to every method's energy."]}], "lowest_at_charge_0,_from_216_starts": [{"site": "O 92 (In2Zn)", "trapped_electrons": {"of_the_highest_filled_level": "In with 3 O has 22% (and gains 0.62 e), In with 5 O has 16% (and gains 0.48 e)", "closest_of_those_metals": "In–In at 2.96 Å, against 3.76 in the perfect film"}, "film's_change": {"furthest_move": "O by 0.71 Å", "move_over_0.5_Å": "1 O and 1 In", "bonds_made": "1 Zn–O"}, "formation_energy_eV": {"r²SCAN": 2.94, "HSE06": 2.79, "DD-PBE0": 2.86, "HISS": 3.3, "HSE06, relaxed": 2.8}}, {"site": "O 160 (InGaZn)", "trapped_electrons": {"of_the_highest_filled_level": "In with 3 O has 21% (and gains 0.72 e), Zn with 3 O has 17% (and gains 0.39 e)", "closest_of_those_metals": "In–Zn at 2.60 Å, against 3.06 in the perfect film"}, "film's_change": {"furthest_move": "Zn by 1.30 Å", "move_over_0.5_Å": "3 Zn, 2 In, 1 Ga and 4 O", "bonds_broken": "2 In–O and 4 Zn–O", "bonds_made": "3 In–O, 1 Ga–O and 4 Zn–O"}, "formation_energy_eV": {"r²SCAN": 2.99, "HSE06": 2.85, "DD-PBE0": 2.92, "HISS": 3.3, "HSE06, relaxed": 2.87}}], "level_(+2/0)_from_the_conduction_edge_eV": {"r²SCAN": 0.41, "HSE06": 0.26, "DD-PBE0": -0.11, "HISS": 0.08, "HSE06, relaxed": 0.23}, "methods_agree_on_its_sign": false, "notes": ["The defect was undone at 71 minima of charge +2, and gains of up to 0.57 eV were added back at 106 of all 645."], "run_times": ["rough r²SCAN relaxations of a search, in our DFT code, 119 runs (167 atoms): 96 to 2,974 s each on 4 vCPUs (AMD EPYC, Intel Xeon).", "relaxations with a learned potential, and not DFT, 2 runs (167 atoms): 60 to 73 s each on one shared H100.", "anneals by molecular dynamics, and relaxations with a learned potential, and not DFT, 2 runs (167 atoms): 130 to 242 s each on one shared H100.", "r²SCAN single points at the search's sites, with the search for lower states, in our DFT code, 7 runs (167 atoms): 244 to 8,817 s each on 8 vCPUs (AMD EPYC, Intel Xeon).", "r²SCAN relaxation and single point, in our DFT code, 10 runs (167 to 168 atoms): 169 to 616 s each on 8 vCPUs (AMD EPYC, Intel Xeon).", "single points in HSE06, DD-PBE0, HISS, with the search for lower states, in our DFT code, 24 runs (167 atoms): 40 to 78 s each on one H100.", "HSE06 relaxation and single point, in our DFT code, 5 runs (167 atoms): 22 to 44 s each on one H100.", "single points in HSE06, DD-PBE0, HISS, with the search for lower states, in our DFT code (168 atoms): 37 s on one H200.", "HSE06 relaxation and single point, in our DFT code (168 atoms): 25 s on one H200.", "rough r²SCAN relaxations of a search, in our DFT code (168 atoms): 53 s on 8 vCPUs (AMD EPYC).", "single points in r²SCAN, HSE06, DD-PBE0, HISS, with the search for lower states, in our DFT code (168 atoms): 119 s on one H200.", "single points in HSE06, with the search for lower states, in our DFT code (168 atoms): 41 s on one H200.", "HSE06 relaxation and single point, in our DFT code, 4 runs (167 atoms): 364 to 1,309 s each on 16 vCPUs (AMD EPYC, Intel Xeon).", "the whole cell's rough r²SCAN force constants, by finite differences, in our DFT code, 16 runs (167 atoms): 130 to 183 s each on one H100.", "single points in HSE06, DD-PBE0, HISS, with the search for lower states, in our DFT code, 4 runs (167 atoms): 661 to 2,194 s each on 16 vCPUs (AMD EPYC, Intel Xeon).", "the whole cell's rough r²SCAN force constants, by finite differences, in our DFT code, 10 runs (167 atoms): 6,828 to 15,258 s each on 4 vCPUs (AMD EPYC, Intel Xeon).", "r²SCAN saddle search and single point, in our DFT code, 19 runs (167 atoms): 162 to 634 s each on 8 vCPUs (AMD EPYC, Intel Xeon).", "HSE06 saddle search and single point, in our DFT code, 16 runs (167 atoms): 28 to 47 s each on one H100.", "HSE06 saddle search and single point, in our DFT code, 3 runs (167 atoms): 646 to 2,481 s each on 16 vCPUs (AMD EPYC, Intel Xeon).", "the molecule O₂ in each method, in our DFT code (2 atoms): 256 s on 8 vCPUs (AMD EPYC)."]}